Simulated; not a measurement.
{"formula": "NiAl2GeO6", "space_group": "R3", "property": "refractive index and optical absorption", "method": {"name": "r²SCAN+U by independent particles, moved to HSE06's gap, without excitons, local fields, phonons or spin–orbit coupling", "program": "dft", "known_error": "We have no test on magnets, and in our tests on 54 other crystals with direct gaps over 1.2 eV, it missed the refractive index measured below the gap by 3% on average."}, "notes": ["In a magnet one shift for all transitions is crude, and those within an ion's own shell, which colour many such crystals, are missing.", "The onsets share the error of HSE06's gap. In our tests on 44 magnetic insulators of 3d metals, HSE06 missed the measured gap, mostly an edge of absorption, by 0.7 eV on average, and was usually too wide.", "The remaining notes are on the crystal's structure and ground state.", "In our tests on oxides of divalent Mn or Ni, the gap in r²SCAN with a U was mostly too narrow, by up to 1.8 eV.", "r²SCAN+U can choose the wrong magnetic order, or give one to a crystal that really has none."], "caution": "The crystal's structure or ground state is in some doubt; see the notes after the results.", "values": {"refractive_index_at_long_wavelengths": 1.85, "electronic_permittivity": 3.42, "refractive_index_at_589_nm": 1.87, "refractive_index_at_589_nm_by_polarisation": {"across c": 1.88, "along c": 1.86}, "birefringence_at_long_wavelengths": 0.014, "birefringence_at_589_nm": 0.014, "abbe_number": 56, "onset_of_direct_absorption_at_1_per_μm_eV": 5.56, "onset_above_band_gap_eV": 0.09, "onset_of_direct_absorption_at_10_per_μm_eV": 6.14, "direct_absorption_at_589_nm_per_μm": 0, "efficiency_of_an_ideal_solar_cell_0.5_μm_thick_by_direct_absorption_percent": 0.0}, "structure": {"cell": {"a": 4.86, "c": 13.234}, "sites": [["Ni", "3a", 0, 0, 0], ["Al", "3a", 0, 0, 0.2059], ["Al", "3a", 0, 0, 0.7067], ["Ge", "3a", 0, 0, 0.5059], ["O", "9b", 0.0178, 0.3467, 0.7765], ["O", "9b", 0.0537, 0.6948, 0.2709]], "relaxed_in": "r²SCAN+U (U = 2.4 eV on Ni)", "starting_structure": "a calculated one from the Alexandria database"}, "ground_state": {"method": "r²SCAN+U", "program": "dft", "energy_above_hull_meV_per_atom": 38, "magnetic_order": "antiferromagnetic", "kind_of_order_is_decided_in_this_method": false}, "notes_on_the_results": {"notes": ["Every transition is moved up by 1.06 eV, which makes the least direct gap 5.50 eV, as in HSE06. The band gap in HSE06 is 5.47 eV, and without phonons nothing is absorbed between the two.", "The transition across r²SCAN+U's least direct gap is weak: its Kane energy 2|p|²/m is 0.20 eV, as a mean over polarisations (0.30 across c and 0.00 along c). That is summed over the 2 transitions within about 0.03 eV of the lowest. The first transition at that point whose mean Kane energy is 1 eV or more lies 0.54 eV higher.", "The polarisations' onsets lie close together: their spread, from where one reaches 1 per μm to where all do, is 0.01 eV.", "Up to 12 eV, the mean ε₂, smoothed, has a peak of 2.4 at 7.4 eV.", "The remaining notes are on the crystal's structure and ground state.", "The magnetic order is undecided, since the lowest states are too close to rank with confidence.", "The gap depends on the order: in r²SCAN+U and on the same k-points, another state, with a net moment of 2.0 μB per formula unit, has a gap that is 0.22 eV narrower."]}, "run_times": {"this_property": ["HSE06 single point with band energies (20 atoms, 32 k-points, bands at 5 k-points, spin-polarised): 4.2 min on 16 vCPUs (Intel Xeon).", "r²SCAN+U single point with independent-particle optics, 2 runs (20 atoms, 256 k-points, spin-polarised): 47 s (1 k-point for the optics, 40 empty bands) and 18 min (57 empty bands) on 16 vCPUs.", "Together these used 6.2 vCPU-hours."]}}